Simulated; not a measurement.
{"formula": "W2MoSe2S4", "space_group": "P-6m2", "property": "point defect", "of": {"defect": "Nb on Mo's site"}, "method": {"name": "r²SCAN+rVV10 supercell at one k-point, searched from several starting structures in PBEsol, corrected for its size, and set against HSE06's band edges", "program": "VASP 6.6.1, with our DFT code for the band edges and the permittivity, and pydefect 0.10.1 for the correction", "known_error": "Twenty-four acceptors' levels were 0.26 eV from measured ones on average, and mostly too deep; formation energies were 0.5 eV off for Schottky and Frenkel pairs, nearly all in halides, and a like calculation of neutral oxygen vacancies was 0.8 eV off."}, "notes": ["Charges from +1 to −1 were calculated, in a supercell of 81 atoms whose images lie 9.6 Å apart. There, at one mean-value k-point, away from Γ, VASP relaxed ten defect structures with PBEsol, and then, with r²SCAN+rVV10, the best at each charge that the defect held. A relaxation stops, often at its first step in the second functional, once it is predicted to gain under 4 meV more in the first or 8 meV in the second, and that gain is counted. One that runs out of steps may have up to 50 meV left. The size correction (after Kumagai and Oba) uses a static permittivity of 5.1 to 14.0 by axis.", "Where Nb has a partly filled d or f shell, its levels are less sure, since r²SCAN misplaces such a shell.", "Each charge's spin was chosen at a k-point that splits degenerate levels, and in PBEsol unless another came close there, so a higher one may be the true one. Only the nearest neighbours are listed, so longer bonds may be left out.", "The remaining notes are on the crystal's structure and ground state.", "The gap in r²SCAN+rVV10 is typically 20 to 30% too narrow, by our tests."], "structure": {"cell": {"a": 3.21, "c": 19.655}, "sites": [["W", "2g", 0, 0, 0.327], ["Mo", "1c", "1/3", "2/3", 0], ["Se", "2g", 0, 0, 0.086], ["S", "2h", "1/3", "2/3", 0.2481], ["S", "2h", "1/3", "2/3", 0.4058]], "relaxed_in": "r²SCAN+rVV10", "starting_structure": "a calculated one from the Alexandria database"}, "values": {"host_band_gap_eV": 1.48, "stable_charges": [0, -1], "transition_levels": [{"charges": "0/-1", "above_valence_band_eV": 0.11, "below_conduction_band_eV": 1.37, "kind": "shallow acceptor"}], "formation_energy_with_fermi_level_at_valence_band_top_eV": {"0": 0.85, "-1": 0.96}, "formation_energy_with_fermi_level_in_mid_gap_eV": 0.22, "growth_for_these_energies": {"favours_the_defect": "most", "chemical_potentials_from_elements_at_0_K_eV": {"Nb": -1.84, "Mo": -1.08}, "in_equilibrium_with": ["the phases into which the crystal would decompose, in its place", "solid MoSe₂ from the Materials Project", "solid NbSe₂ from the Materials Project"]}}, "ground_state": {"method": "r²SCAN+rVV10", "program": "our DFT code", "energy_above_hull_meV_per_atom": 20, "magnetic_order": "none"}, "notes_on_the_results": {"notes": ["Aligned by the mean electrostatic potential, HSE06's valence-band top lies 0.23 eV below r²SCAN+rVV10's, and its conduction-band bottom 0.12 eV above r²SCAN+rVV10's, whose gap is 1.13 eV with the supercell's settings. These values leave out spin–orbit coupling, which narrows the ground state's gap by 0.05 eV. Unless it is said below, a deep level stays put while those edges move, so its depth changes by that edge's shift.", "The level (0/−1) is shallow: no deeper state of its hole was found by a search that began in PBEsol, and a hydrogen-like model with a calculated band mass of 0.82 free-electron masses binds it by roughly 0.11 eV.", "At a charge of −1, it has 6 Se at 2.56 Å, where Mo had 6 Se at 2.51 Å.", "These energies put the crystal 20 meV per atom above its competing phases of other formulas, which is within the functional's error, so it is taken as level with them, which narrows the chemical potentials' range or fixes them.", "With the Fermi level less than 0.52 eV below the conduction-band bottom its energy is below zero, so it would form until it had pushed the Fermi level back."]}, "run_times": {"this_property": ["Our DFT code, r²SCAN single point, 2 runs (9 atoms): 16 s (98 k-points) and 18 s (288 k-points) on 4 vCPUs (AMD EPYC).", "Our DFT code, r²SCAN single point with band energies, 3 runs (9 atoms, 98 k-points): from 13 s (bands at 28 k-points) to 22 s (bands at 67 k-points) on 4 vCPUs (AMD EPYC), summing to 48 s.", "Our DFT code, HSE06 single point with band energies (9 atoms, 162 k-points, bands at 1 k-point): 62 s on 16 vCPUs (Intel Xeon).", "Our DFT code, r²SCAN single point with band energies (9 atoms, 162 k-points, bands at 4 k-points): 8 s on 4 vCPUs (Intel Xeon).", "Our DFT code, r²SCAN DFPT Γ-point phonons, permittivity and Born charges with their ground state (9 atoms, 200 k-points, further k-points of its own for the field's response): 52 s on 16 vCPUs (Intel Xeon).", "pydefect, finite-size charge corrections, 9 runs: 2 to 3 s each on 4 vCPUs, summing to 21 s.", "Its runs, timed or not, include those on the perfect crystal, and any on an element, but not those behind its hull of competing phases."]}}